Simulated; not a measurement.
{"formula": "Ba6S5F", "space_group": "C2/m", "property": "plasma frequency and Fermi velocity", "method": {"name": "r²SCAN+rVV10", "program": "The DFT code and BoltzTraP2 26.3.1", "known_error": "In our tests on 28 metals, its plasma frequencies missed the measured ones by 13% in the median and were mostly too high, most of all in the magnets Fe and FeSn, at 1.7 and 2.6 times the measured."}, "notes": ["BoltzTraP2 interpolated the bands from 464 irreducible k-points. The sums over the Fermi surface are at 300 K, without spin–orbit coupling. The plasma frequency is Drude's, unscreened. All electrons are taken to have one mean free path λ, which isn't calculated. Correlations that make electrons heavier are left out."], "structure": {"cell": {"a": 7.675, "b": 13.299, "c": 7.686, "beta": 109.51}, "sites": [["Ba", "4i", 0.2539, 0, 0.7484], ["Ba", "8j", 0.2469, 0.3356, 0.7478], ["S", "2a", 0, 0, 0], ["S", "4g", 0, 0.3308, 0], ["S", "4h", 0, 0.1663, 0.5], ["F", "2d", 0, 0.5, 0.5]], "relaxed_in": "r²SCAN+rVV10", "starting_structure": "a calculated one from the Alexandria database"}, "values": {"plasma_frequency_eV": 2.4, "rms_fermi_velocity_1e5_m_per_s": 5.46, "resistivity_times_mean_free_path_1e-16_ohm_m2": 47.5, "lowest_plasma_frequency_eV": 2.28, "highest_plasma_frequency_eV": 2.61, "resistivity_times_mean_free_path_along_best_axis_1e-16_ohm_m2": 40.4, "resistivity_times_mean_free_path_along_worst_axis_1e-16_ohm_m2": 52.4}, "ground_state": {"method": "r²SCAN+rVV10", "program": "dft", "energy_above_hull_meV_per_atom": 53, "magnetic_order": "none"}, "notes_on_the_results": {"notes": ["The plasma frequency is 2.61 eV at 10° from [101], 2.29 along b and 2.28 at 10° from [10−1], with a root mean square of 2.40. On their own k-mesh, these sums have 0.23 states per eV and atom at the Fermi level.", "The resistivity times λ is 40.4 × 10⁻¹⁶ Ω m² at 10° from [101], 51.6 along b and 52.4 at 10° from [10−1], with a harmonic mean of 47.5.", "The remaining notes are on the crystal's structure and ground state.", "The ground state's Fermi level lies about 0.6 eV above a gap of about 2.5 eV, with 1 electron between them for every 12 atoms."]}, "run_times": {"this_property": ["r²SCAN+rVV10 single point with band energies, 5 runs (12 atoms, 5×5×5 k-mesh): from 12 s (bands at 68 k-points) to 23 s (bands at 464 k-points) on 16 vCPUs (AMD EPYC), summing to 92 s.", "BoltzTraP2, band interpolation and Boltzmann transport, 3 runs (12 atoms, 3 bands): from 3 s (68 irreducible k-points) to 4 s (464 irreducible k-points) on 4 vCPUs (AMD EPYC), summing to 10 s.", "Together these used 25 vCPU-minutes."]}}